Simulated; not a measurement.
{"formula": "SrTeSe2", "space_group": "Pm", "property": "point defect", "of": {"defect": "Br on Se's site", "site": ["Se", "2c", 0.5133, 0.2546, 0.1405]}, "method": {"name": "DD-RSH-CAM supercell at one k-point, with the atoms held where r²SCAN+rVV10 left them after a search in PBEsol, and corrected for its size", "program": "VASP 6.6.1, with our DFT code for the band gap and the permittivities, and pydefect 0.10.1 for the correction", "known_error": "Seventeen donors' levels were 0.19 eV from measured ones on average, but the six deeper than 0.1 eV were 0.4 off and the worst 1.7."}, "notes": ["Charges from +1 to −1 were calculated, in a supercell of 48 atoms whose images lie 11.5 Å apart. There, at one mean-value k-point, away from Γ, VASP relaxed eleven defect structures with PBEsol, and then, with r²SCAN+rVV10, the best at each charge that the defect held. A relaxation stops, often at its first step in the second functional, once it is predicted to gain under 4 meV more in the first or 8 meV in the second, and that gain is counted. One that runs out of steps may have up to 50 meV left. The size correction (after Kumagai and Oba) uses a static permittivity of 9 to 41 by axis. Of two sites it is on the one that is lowest at a charge of +1, by 0.08 eV in PBEsol. Its other charges were started only there, and on another site its levels may differ.", "Only the nearest neighbours are listed, so longer bonds may be left out.", "A shallow level's depth isn't the hybrid's own, since the model takes its mass and permittivity from the study in r²SCAN.", "The remaining notes are on the crystal's structure and ground state.", "Without spin–orbit coupling, a narrow gap in r²SCAN+rVV10 of a compound of Sb, Te, Hg or Tl can be too wide as well as too narrow.", "With spin–orbit coupling a gap in r²SCAN+rVV10 is usually too narrow, so it needn't be nearer the real one than the gap without."], "caution": "Some of these results are doubtful; see the notes after them.", "structure": {"cell": {"a": 4.434, "b": 7.746, "c": 7.077, "beta": 92.34}, "sites": [["Sr", "1a", 0, 0, 0], ["Sr", "1b", 0.0126, 0.5, 0.3013], ["Te", "1a", 0.2559, 0, 0.4734], ["Te", "1b", 0.3258, 0.5, 0.8731], ["Se", "2c", -0.0094, 0.25, 0.6492], ["Se", "2c", 0.5133, 0.2546, 0.1405]], "relaxed_in": "r²SCAN+rVV10", "starting_structure": "a calculated one from the Alexandria database"}, "values": {"host_band_gap_eV": 0.97, "stable_charges": [1, 0], "transition_levels": [{"charges": "+1/0", "above_valence_band_eV": 0.97, "below_conduction_band_eV": 0.0, "kind": "shallow donor"}]}, "ground_state": {"method": "r²SCAN+rVV10", "program": "our DFT code", "energy_above_hull_meV_per_atom": 56, "magnetic_order": "none"}, "notes_on_the_results": {"notes": ["VASP then ran DD-RSH-CAM on two of the defect's structures and on the perfect cell, with the atoms held. Those are the states that were stable in r²SCAN or might become so, and the hybrid hasn't tested any other charge. The valence-band top is the perfect cell's highest level, moved by r²SCAN's step from its k-point to the true top, and the gap of 1.0 eV is DD-RSH-CAM's by our DFT code. These values leave out spin–orbit coupling, which narrows the ground state's gap by 0.12 eV. DD-RSH-CAM's share of exact exchange falls from 100% at short range to 9% at long range, which is the inverse of the crystal's electronic permittivity, and is half way between at 0.4 Å.", "As the Fermi level rises through the gap, the defect's charge goes from +1 to 0. (+1/0) is shallow: no deeper state of its electron was found, and a hydrogen-like model with a calculated band mass of 0.28 free-electron masses binds it by under 0.01 eV. No negative state was found to be stable in the gap.", "Counting from the valence-band top, the study from r²SCAN+rVV10's energies, in HSE06's gap of 0.9 eV, has (+1/0) shallow, under 0.01 eV from the conduction-band bottom by a hydrogen-like model.", "At a charge of +1, it has 4 Sr at 3.12 to 3.28 Å and 2 Te at 3.21 to 3.43 Å, where Se had 2 Te at 2.79 to 3.31 Å and 4 Sr at 3.10 to 3.17 Å.", "In DD-RSH-CAM some of the charge is in a band at a charge of 0, so that state is left out.", "At a charge of −1 the extra electrons spread widely from each of the search's usual starting structures that settled in PBEsol, whose conduction band lies too low. So four distorted starting structures were relaxed again at a k-point where that band lies 0.35 eV higher. None gave a settled structure with those electrons localised in the gap. A DX centre isn't ruled out.", "These further numbers aren't settled. A state at a charge of 0 isn't counted, since some of the charge is in a band. If it is counted, then by DD-RSH-CAM's own states, at +1 and 0, (+1/0) lies 0.11 eV inside the conduction band. The energy of so spread an electron depends on the cell. At its one k-point, the perfect crystal's lowest empty level lies 0.30 eV above the conduction-band bottom, and the electron gains up to 0.15 eV by exchange with itself."]}, "run_times": {"this_property": ["Our DFT code, r²SCAN DFPT permittivity and Born charges with their ground state (8 atoms, 90 k-points, 420-point k-mesh for the density and further k-points of its own for the field's response): 77 s on 16 vCPUs (AMD EPYC).", "Our DFT code, RPA@r²SCAN dielectric matrix at one q-point with its ground state (8 atoms, 2 k-points, 1,013 empty bands, 150 eV screening cutoff): 10 s on 16 vCPUs (AMD EPYC).", "Our DFT code, DD-RSH-CAM single point (8 atoms, 72 k-points): 1.9 min on 16 vCPUs (AMD EPYC).", "Our DFT code, DD-RSH-CAM's screened stand-in single point with band energies (8 atoms, 72 k-points, bands at 4 k-points): 2.2 min on 16 vCPUs (AMD EPYC).", "Our DFT code, r²SCAN single point, 2 runs (8 atoms): 14 s (45 k-points) and 21 s (168 k-points) on 4 vCPUs (AMD EPYC).", "Our DFT code, r²SCAN single point with band energies (8 atoms, 90 k-points, bands at 176 k-points): 17 s on 16 vCPUs (AMD EPYC).", "Our DFT code, r²SCAN single point with band energies, 2 runs (8 atoms, 90 k-points): 19 s (bands at 20 k-points) and 25 s (bands at 30 k-points) on 4 vCPUs (AMD EPYC).", "Our DFT code, HSE06 single point with band energies (8 atoms, 72 k-points, bands at 4 k-points): 2.3 min on 16 vCPUs (AMD EPYC).", "Our DFT code, r²SCAN single point with band energies (8 atoms, 84 k-points, bands at 4 k-points): 17 s on 4 vCPUs (Intel Xeon).", "Our DFT code, r²SCAN DFPT Γ-point phonons, permittivity and Born charges with their ground state (8 atoms, 90 k-points, 420-point k-mesh for the density and further k-points of its own for the field's response): 90 s on 16 vCPUs (AMD EPYC).", "pydefect, finite-size charge corrections, 11 runs: 2 to 3 s each on 4 vCPUs, summing to 26 s.", "Its runs, timed or not, include those on the perfect crystal, and the semilocal search for the defect's structures."]}}